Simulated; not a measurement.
{"step": "CHOH* → COH* + H*", "face": "C49-TiSi₂(021)", "about": "Part of a network of reactions for the thermal atomic layer deposition of TiSi2 on itself. The slab was cut from the crystal at rev-vdW-DF2's lattice (a = 3.537, b = 13.585, c = 3.572 Å), and is 8.6 Å thick, with its lowest 56% of atoms held and Si outermost. In rev-vdW-DF2 it had the lowest surface energy, by only 0.1%, of 34 endings of 9 low-index faces that aren't polar, each in its smallest cell, at chemical potentials midway between those of the film's equilibria with its two neighbouring solids. In rev-vdW-DF2's tests of this slab with Cl, CO and an adatom, a finer k-mesh than the energies' moved an energy of adsorption by up to 0.010 eV (0.7%), a wider cell (where the site was the same) by 0.01 eV (0.8%), and more held layers by 0.04 eV (3.3%), where the percentages are of those energies' mean size. By rev-vdW-DF2's static energies this ending would take up more Si even at the film's Si-poor limit, so a lone fragment here binds to a face that would probably be partly covered. The solid TiSi2 of a cycle's reactions is the usual form, against which this one's static energy is -0.015 eV an atom in rev-vdW-DF2. The film is taken to be this form of the crystal, though it may grow in another, or be amorphous.", "method": "Plane-wave PAW DFT in our DFT code. rev-vdW-DF2 made the structures and vibrations, from starts that learned potentials proposed, and r²SCAN+rVV10, optB88-vdW and RPBE are single points on those structures. optB88-vdW is close kin to rev-vdW-DF2, so their agreement shows little, and RPBE has no dispersion, so it binds large fragments too weakly. A star marks what is adsorbed. Each fragment is alone in its cell on a clean face, where a film that grows is crowded and rough. Energies are electronic, with no zero-point energy unless they say so. The slab is Ti30Si60, with its lowest 50 atoms held, in a cell of 1.36 nm² by 25 Å, with a dipole correction. Its k-mesh is 2×2 shifted for structures and 3×3 for energies, which are extrapolated from a Gaussian smearing of 0.2 eV. Each energy had a search for lower electronic states. rev-vdW-DF2's also tested for a magnet, and the other methods have spin only where it found one. Wavenumbers are with the slab held still, so by the reduced mass the stretch of a bond to one of its atoms is too low, by up to about half where that atom is much the lighter. Reactants and products are each at their lowest found, and apart, from runs that aren't among those timed here. Atoms count as bonded within 1.22 times the sum of their covalent radii plus 0.1 Å, and hollows of different stacking aren't told apart.", "search": "The learned potential PET-MAD began 18 scans and 40 guesses with the bonds half made, and refined the lowest, which it also tried at 24 other places. Another learned potential climbed from 32 copies of the lowest tops. DFT tried 4 of the lowest paths, and a lower one may exist. Moves between sites and conformers are taken to be faster than the step. One calculator jumped between all these structures, which is the likely cause of any warning on its trajectory's energy.", "known_errors": ["Against 15 barriers of small molecules on Ru, Rh, Ir and NiAl, derived from measurements (three are those of functionals that match molecular beams, one of them RPBE), the mean absolute error was 0.41 eV (46% of the mean size) in rev-vdW-DF2, 0.50 (55%) in r²SCAN+rVV10, 0.35 (39%) in optB88-vdW and 0.16 (18%) in RPBE. On average rev-vdW-DF2 put the 7 from the gas 0.56 eV (77%) too low, the 5 splittings on the surface 0.29 eV (31%) too low and the 3 recombinations 0.28 eV (22%) too high. In rev-vdW-DF2, 29 differences between them of over 0.2 eV (0.87 on average) were 58% off, and 86% had the right sign. So rev-vdW-DF2 missed our pass mark (0.2 eV and 25%, with differences under 50% off and 85% right in sign). RPBE met it. Trends between faces are barely tested. No measured case had a halogen, a precursor or a large ligand, or was on Mo or a silicide.", "A random 162 steps were searched again on PET-MAD alone, about three times as hard and from another seed. In rev-vdW-DF2 its top was over 0.1 eV lower (about 14% of a typical barrier) in 24, and that much higher in 11. Only 10 of the lower ones were converged saddles that lead to the products, and those were at most 0.5 eV lower.", "As a test of the program alone, VASP made r²SCAN+rVV10 single points on the same structures for 1099 steps of smaller fragments without spin. Its barriers differed from our DFT code's by a mean 0.004 eV (0.6% of their mean size), and by at most 0.03."], "outcome": "The top is a saddle that was converged on DFT's forces, with a negative curvature along its mode. DFT relaxations from its two sides gave the structures before and after it. Those could stop at 0.05 eV/Å, so either may be a shelf and no true minimum.", "top_above_the_reactants_eV": {"rev-vdW-DF2": 0.82, "r²SCAN+rVV10": 0.93, "optB88-vdW": 0.91, "RPBE": 0.86, "range": "0.11 eV, 13% of their mean size (0.11 eV without RPBE)"}, "reaction_energy_eV": {"rev-vdW-DF2": -0.01, "r²SCAN+rVV10": -0.11, "optB88-vdW": 0.03, "RPBE": -0.13, "range": "0.16 eV, of values near zero (0.14 eV without RPBE)", "signs": "too near zero to tell"}, "rates": {"about": "By transition-state theory, at kT/h over the highest in free energy of the top and the two sides, with no tunnelling, diffusion or count of equivalent paths. Where two fragments meet, a constant is per site, and is to be multiplied by both coverages. The adsorbate's atoms vibrate harmonically on a rigid slab, with imaginary modes and those under 50 cm⁻¹ raised to that, which understates the entropy of what is loosely bound.", "°C": [200, 300, 400], "forward": {"rev-vdW-DF2_zero_point_change_to_the_top_eV": -0.17, "rev-vdW-DF2_prefactor_over_the_top_at_300_°C_per_s": "1.3e+13", "log10_rate_constant_per_s": {"rev-vdW-DF2": [6.1, 7.4, 8.3], "r²SCAN+rVV10": [5.0, 6.4, 7.5], "optB88-vdW": [5.2, 6.7, 7.7], "RPBE": [5.7, 7.0, 8.0], "range": [1.1, 1.0, 0.8], "range_without_RPBE": [1.1, 1.0, 0.8]}}, "backward": {"rev-vdW-DF2_zero_point_change_to_the_top_eV": -0.05, "rev-vdW-DF2_prefactor_over_the_top_at_300_°C_per_s": "2.0e+12", "log10_rate_constant_per_s": {"rev-vdW-DF2": [3.9, 5.4, 6.4], "r²SCAN+rVV10": [1.7, 3.5, 4.8], "optB88-vdW": [3.4, 5.0, 6.1], "RPBE": [2.3, 4.0, 5.3], "range": [2.2, 1.9, 1.6], "range_without_RPBE": [2.2, 1.9, 1.6]}}}, "in_rev-vdW-DF2": {"apart": {"CHOH*": "C to 1 Si and 1 Ti; O to 1 Ti", "COH*": "C to 2 Si and 2 Ti", "H*": "H to 1 Si"}, "along_the_path": {"before": {"eV_against_the_top_on_the_structures_mesh": -0.8, "parting_C1–H2_Å": 1.1, "bonded": "C to 1 Si and 1 Ti; O to 1 Ti"}, "top": {"eV_against_the_top_on_the_structures_mesh": 0.0, "parting_C1–H2_Å": 1.59, "bonded": "C to 1 Si and 2 Ti; H to 1 Si and 1 Ti; O to 1 Ti"}, "after": {"eV_against_the_top_on_the_structures_mesh": -0.3, "parting_C1–H2_Å": 2.47, "bonded": "C to 1 Si and 2 Ti; H to 1 Si and 1 Ti; O to 1 Ti"}}, "at_the_top": {"bonds_to_the_slab_Å": {"C1–Si(s)": [1.87], "C1–Ti(s)": [2.11, 2.28], "H2–Ti(s)": [1.84], "H2–Si(s)": [1.89], "O3–Ti(s)": [2.47]}, "own_bonds_Å": {"C1–O3": 1.38, "O3–H4": 1.01}, "bader_charge_e": -1.38, "bader_charges_e": {"C1": -0.64, "H2": -0.18, "O3": -1.07, "H4": 0.52}, "work_function_eV": {"clean": 4.95, "with_it": 4.87}, "d_band_centre_of_the_bonded_atoms_when_clean_eV": 1.01, "largest_move_of_a_slab_atom_Å": 0.36, "wavenumbers_cm-1": "1011i 134 221 328 384 466 568 752 1078 1244 1494 2976", "structure_Å": "C1 0.00 0.00 0.47; H2 0.00 -1.59 0.49; O3 -1.02 0.27 1.35; H4 -1.75 -0.43 1.28; Ti(s) 1.00 -1.15 -1.00; Ti(s) -1.45 1.05 -0.95; Si(s) 1.19 1.39 0.11; Si(s) -0.63 -3.16 -0.36"}}, "run_times": ["a search for a fragment's poses with the learned potential PET-MAD (94 atoms): 147 s on 16 vCPUs (AMD EPYC).", "a search for a step's saddles with the learned potential PET-MAD (94 atoms): 444 s on 16 vCPUs (AMD EPYC).", "rev-vdW-DF2 search for a saddle and its ends in our DFT code, with the learned potential PET-MAD choosing the steps, 2 runs (94 atoms): 492 to 1,093 s each on 16 vCPUs (AMD EPYC, Intel Xeon).", "rev-vdW-DF2 relaxation of a slab in our DFT code (90 atoms): 52 s on 16 vCPUs (Intel Xeon).", "rev-vdW-DF2 single point on a slab in our DFT code, with a search for lower electronic states, 3 runs (90 to 94 atoms): 31 to 550 s each on 16 vCPUs (AMD EPYC, Intel Xeon).", "r²SCAN+rVV10 single point on a slab in our DFT code, with a search for lower electronic states, 2 runs (90 to 94 atoms): 119 to 275 s each on 16 vCPUs (AMD EPYC, Intel Xeon).", "optB88-vdW single point on a slab in our DFT code, with a search for lower electronic states, 2 runs (90 to 94 atoms): 33 to 53 s each on 16 vCPUs (AMD EPYC, Intel Xeon).", "RPBE single point on a slab in our DFT code, with a search for lower electronic states, 2 runs (90 to 94 atoms): 41 to 44 s each on 16 vCPUs (AMD EPYC).", "searches for saddles and their ends with a learned potential, and not DFT (94 atoms): 34 s on one shared H100.", "rev-vdW-DF2 force constants of an adsorbate by finite differences in our DFT code (94 atoms): 920 s on 16 vCPUs (Intel Xeon)."]}